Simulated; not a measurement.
{"formula": "CaMg2As2", "space_group": "P-3m1", "property": "surface energy and band edges", "of": {"face": "(1 0 -1 1)", "termination": "Mg, with As at 0.73 Å beneath it as cut"}, "method": {"name": "r²SCAN on a slab, with HSE06 for the band edges that are marked so", "program": "dft", "known_error": "In our tests on ten faces, ionisation energies were on average 0.4 eV off in HSE06 and 0.8 in r²SCAN, and up to 1.1 and 1.7 too low (MgO), and seven faces' affinities 0.3 and 0.4 eV off on average, and up to 0.9 and 1.2; the surface energy is untested."}, "notes": ["The cut breaks 5.7 Ca–As (3.08 Å) and 5.7 Mg–As (2.64 Å) bonds per nm², for the two new faces together.", "The slab is bare and stoichiometric. A learned potential (PET-OMat) chose its cut and starting positions, from which r²SCAN relaxed it, with its middle held. A reconstruction may have been missed.", "The remaining notes are on the crystal's structure and ground state.", "The gap in r²SCAN is typically 20 to 30% too narrow, by our tests."], "values": {"surface_energy_J_per_m2": 0.6, "ionisation_energy_eV": 3.89, "electron_affinity_eV": 2.21, "ionisation_energy_hse06_eV": 4.04, "electron_affinity_hse06_eV": 2.14, "gap_at_face_eV": 1.67, "tensile_surface_stress_averaged_over_directions_N_per_m": 0.6, "outer_atoms_move_out_from_slab_middle_A": {"Mg": -0.27}}, "structure": {"cell": {"a": 4.347, "c": 7.117}, "sites": [["Ca", "1a", 0, 0, 0], ["Mg", "2d", "1/3", "2/3", 0.3662], ["As", "2d", "1/3", "2/3", 0.7492]], "relaxed_in": "r²SCAN", "starting_structure": "a measured one from the Crystallography Open Database", "slab": {"atoms": 35, "thickness_A": 23.3, "surface_cell": {"a": 4.35, "b": 8.34, "gamma": 74.9}}}, "ground_state": {"method": "r²SCAN", "program": "dft", "energy_above_hull_meV_per_atom": 0, "magnetic_order": "none"}, "run_times": {"this_property": ["The learned potential PET-OMat, first guess at the structure, which DFT may not use (5 atoms): 11 s on 4 vCPUs (Intel Xeon).", "The learned potential PET-OMat, screening and relaxations of candidate slabs, 3 runs (at most 128 atoms): from 20 s (1 face) to 2.5 min (12 faces) on 16 vCPUs (AMD EPYC), summing to 3.9 min.", "r²SCAN relaxation in a fixed cell, 3 runs (cell with vacuum): from 8 s (10 atoms, 16 k-points, 4 steps) to 39 s (25 atoms, 8 k-points, 5 steps) on 4 vCPUs, summing to 58 s.", "r²SCAN relaxation in a fixed cell, 4 runs (cell with vacuum): from 17 s (30 atoms, 8 k-points, 4 steps) to 59 s (80 atoms, 4 k-points, 5 steps) on 16 vCPUs (AMD EPYC), summing to 2.0 min.", "r²SCAN relaxation in a fixed cell (60 atoms, 4 k-points, cell with vacuum, 4 steps): 4 s on one H100 GPU.", "r²SCAN single point, 12 runs: from 2 s (5 atoms, 100 k-points) to 91 s (60 atoms, 6 k-points, cell with vacuum) on 4 vCPUs, summing to 4.3 min.", "r²SCAN single point, 4 runs (cell with vacuum): from 18 s (40 atoms, 10 k-points) to 39 s (80 atoms, 6 k-points) on 16 vCPUs (AMD EPYC), summing to 1.7 min.", "r²SCAN single point with band energies, 3 runs (cell with vacuum): from 61 s (40 atoms, 10 k-points, bands at 21 k-points) to 2.5 min (35 atoms, 15 k-points, bands at 35 k-points) on 16 vCPUs, summing to 5.2 min.", "r²SCAN single point with band energies, 3 runs: from 5 s (5 atoms, 75 k-points, bands at 1 k-point) to 18 s (15 atoms, 25 k-points, bands at 16 k-points, cell with vacuum) on 4 vCPUs (AMD EPYC), summing to 29 s.", "HSE06 single point with band energies (5 atoms, 108 k-points, bands at 2 k-points): 13 s on 16 vCPUs (AMD EPYC).", "HSE06 single point, 3 runs (cell with vacuum): from 16 s (10 atoms, 9 k-points) to 8.6 min (30 atoms, 6 k-points) on 16 vCPUs (AMD EPYC), summing to 14 min.", "HSE06 single point (60 atoms, 4 k-points, cell with vacuum): 2.3 h on 32 vCPUs (AMD EPYC).", "Together these used 82 vCPU-hours and 4 s of an H100.", "These runs were for 4 cuts of its faces together."]}}